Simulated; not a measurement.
{"formula": "Rb2CoCl5", "space_group": "P2/m", "property": "Bader charges", "method": {"name": "r²SCAN+U+rVV10 (U = 2.3 eV on Co), with Bader's analysis of the density", "program": "our DFT code", "known_error": "In our tests on over 100 crystals, our DFT code's and VASP's mean charges of an element differed by 0.01 e in the median, and by about 0.3 e at most, in perchlorates, where our DFT code's match a calculation with all the electrons."}, "notes": ["Sites are numbered by element in the order of the structure's list, and are given only where an element's atoms differ by 0.05 e or more.", "A Bader charge is not an oxidation state: in a salt it's usually smaller, and in an alloy it also counts how the atoms share the space.", "Our own script averages the atoms' charges, and gives any maximum of the density on a bond between two like atoms of a non-metal or metalloid to those atoms.", "The remaining notes are on the crystal's structure and ground state.", "In our tests on five chlorides and bromides, the gap in r²SCAN with a U was up to 1.5 eV too narrow.", "r²SCAN+U+rVV10 can choose the wrong magnetic order, or give one to a crystal that really has none.", "With a U, an order of the d orbitals can distort a crystal far more than it really does."], "structure": {"cell": {"a": 4.943, "b": 6.808, "c": 6.783, "beta": 90.17}, "sites": [["Rb", "1a", 0, 0, 0], ["Rb", "1f", 0, 0.5, 0.5], ["Co", "1e", 0.5, 0.5, 0], ["Cl", "1b", 0, 0.5, 0], ["Cl", "4o", 0.498, 0.2622, 0.2371]], "relaxed_in": "r²SCAN+U+rVV10 (U = 2.3 eV on Co)", "starting_structure": "a calculated one, made by putting other elements into a structure from the Materials Project or the Crystallography Open Database and relaxing it with the learned potential PET-OMat"}, "values": {"mean_charges_e": {"Rb": 0.88, "Co": 1.3, "Cl": -0.61}, "charges_of_unlike_sites_e": {"Cl1": -0.71, "Cl2": -0.59}, "mean_basin_volumes_Å3": {"Rb": 27.3, "Co": 9.3, "Cl": 29.5}}, "ground_state": {"method": "r²SCAN+U+rVV10", "program": "our DFT code", "energy_above_hull_meV_per_atom": 52, "magnetic_order": "antiferromagnetic"}, "notes_on_the_results": {"notes": ["The basins leave out 7% of the cell, where the density is under 0.001 electrons per bohr³.", "The remaining notes are on the crystal's structure and ground state.", "The crystal's structure is within 0.1 Å of space group P4/mmm.", "The crystal's relaxation began in space group P4/mmm with 8 atoms in the primitive cell, and didn't keep that symmetry."]}, "run_times": {"this_property": ["Our DFT code, r²SCAN+U+rVV10 single point with Bader charges (16 atoms, 90 k-points, spin-polarised): 55 s on 16 vCPUs (Intel Xeon)."]}}